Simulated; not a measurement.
{"formula": "K2ZnSi2O6", "space_group": "C222_1", "property": "effective masses", "method": {"name": "r²SCAN without spin–orbit coupling or phonons, as the bare bands' conductivity masses, averaged over each edge's carriers at 300 K", "program": "The DFT code and BoltzTraP2 26.3.1", "known_error": "We have no test on bands as narrow as its holes', whose masses depend strongly on the functional, and whose real carriers often hop as small polarons, while in our tests the electrons' masses of 12 semiconductors were 8% off HSE06's."}, "notes": ["A carrier's mass is the harmonic mean over directions.", "The distance to the next band is the least at one k-point, among the states within 0.1 eV of the edge.", "Coordinates of k are in the reciprocal axes of the conventional cell.", "The remaining notes are on the crystal's structure and ground state.", "The gap in r²SCAN is typically 20 to 30% too narrow, by our tests."], "caution": "Some of these results are doubtful; see the notes after them.", "structure": {"cell": {"a": 6.297, "b": 9.543, "c": 10.438}, "sites": [["K", "8c", 0.1089, 0.1736, 0.4248], ["Zn", "4b", 0, 0.8057, 0.25], ["Si", "8c", 0.1528, 0.4835, 0.637], ["O", "4a", 0.4844, 0, 0], ["O", "4b", 0, 0.451, 0.25], ["O", "8c", 0.1385, 0.0794, 0.8765], ["O", "8c", 0.2006, 0.3208, 0.6644]], "relaxed_in": "r²SCAN", "starting_structure": "a measured one from the Crystallography Open Database"}, "values": {"electron_mass_mₑ": 0.47, "electron_masses_by_direction_mₑ": {"along c": 0.46, "along b": 0.47, "along a": 0.48}, "electron_density_of_states_mass_mₑ": 0.46, "effective_density_of_conduction_states_at_300_K_per_cm3": 7.9e+18, "conduction_bottom_at": "Γ", "distance_to_the_next_conduction_band_eV": 1.38, "hole_mass_mₑ": 6.3, "hole_masses_by_direction_mₑ": {"along c": 4.0, "along b": 6.7, "along a": 13}, "hole_density_of_states_mass_mₑ": 6.5, "effective_density_of_valence_states_at_300_K_per_cm3": 4.2e+20, "valence_top_at": "zone-boundary point k = (0, 1, 0)", "distance_to_the_next_valence_band_eV": 0.0}, "ground_state": {"method": "r²SCAN", "program": "dft", "energy_above_hull_meV_per_atom": 0, "magnetic_order": "none"}, "notes_on_the_results": {"notes": ["HSE06 puts the valence top at Γ, so the holes' masses may differ from these."]}, "run_times": {"this_property": ["r²SCAN single point with band energies, 5 runs (22 atoms, 32 k-points): from 9 s (bands at 40 k-points) to 76 s (bands at 320 k-points) on 16 vCPUs, summing to 3.5 min.", "r²SCAN single point with band energies (22 atoms, 32 k-points, bands at 4 k-points): 15 s on 4 vCPUs (AMD EPYC).", "BoltzTraP2, band interpolation and Boltzmann transport (22 atoms, 7 bands, 450 irreducible k-points): 14 s on 4 vCPUs (AMD EPYC).", "Together these used 58 vCPU-minutes."]}}